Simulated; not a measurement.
{"material": "amorphous Hf₆₄La₂₅Zr₁₁ oxynitride with 34% N", "family": "amorphous high-κ oxides", "design": {"base": "Hf", "second": "La", "second_percent": 25, "third": "Zr", "third_percent": 11, "fourth": null, "fourth_percent": 0, "nitrogen": 34}, "nominal_atomic_percent": {"Hf": 24.59, "La": 9.61, "N": 20.94, "O": 40.64, "Zr": 4.23}, "method": "One cell of this glass, which learned potentials quenched from the melt and DFT then relaxed. One cell's values scatter about the glass's. Springs kept the hot anions from pairing. So fast a quench leaves more disorder than a real glass has, and the composition may really crystallise or unmix. VASP then calculated the cells in r²SCAN+rVV10 at one k-point, without spin. A cell counts as relaxed if no force is over 0.15 eV/Å. A learned potential proposes how the ions follow a strain or a field, and directions in which it slides are pinned. That can leave one cell's modulus a fifth too high. The moduli are Voigt's averages, an upper bound. Neighbours are counted within 1.32 times the cation's usual distance to its three nearest anions, and their means are over the cations. The mean bond length averages each kind of bond's median. The formation energy is from the elements' crystals and molecules, whose runs had their own cutoff and k-meshes, with no correction. The electrons' responses are plain r²SCAN's. The spectrum is of independent electrons on a finer mesh, with the empty bands raised by HSE06's shift. Tauc's line is fitted where α is 30,000 to 200,000 per cm, and no gap is given where it ends well below the cells' lowest transitions. The index is at 633 nm, from ε∞ in a finite field, with that spectrum's dispersion.", "check_against_measurements": {"summary": "Against measurements on dense films and bulk glasses of oxides and oxynitrides, this method's mean error, and its root-mean-square error in a change, were: density 1% low and 5% (45 cases); Young's modulus 18% low and 21% (29 cases); index 1% high and 3% (34 cases); dielectric constant κ 3% low and 37% (76 cases); Tauc gap 13% low and 23% (31 cases, and 1 with no value). Over amorphous materials of all sorts, they were 1% high and 2% for 50 bond lengths, and 1% high and 13% for 53 coordination numbers. No formation energy or thermal conductivity was compared.", "properties": {"density": {"bar": "met", "least_change_taken_as_resolved": "12%"}, "Young's modulus": {"bar": "missed, with an error in a change of 21% (23% among films), against a bar of 11% and 64% for predicting no change", "least_change_taken_as_resolved": "26%"}, "refractive index": {"bar": "missed, with an error in a change of 4.1% among films, against a bar of 3.5% and 19% for predicting no change", "least_change_taken_as_resolved": "7%"}, "dielectric constant κ": {"bar": "missed, with an error in a change of 37% (45% among films), against a bar of 15% and 90% for predicting no change", "least_change_taken_as_resolved": "57%"}, "Tauc gap": {"bar": "missed, with an error in a change of 23%, against a bar of 9% and 39% for predicting no change", "least_change_taken_as_resolved": "26%"}, "mean bond length": {"bar": "missed, with an error in a change of 2.7% among films, against a bar of 2% and 22% for predicting no change", "least_change_taken_as_resolved": "4%"}, "mean coordination number": {"bar": "missed, with an error in a change of 13% (15% among films), against a bar of 10% and 69% for predicting no change", "least_change_taken_as_resolved": "17%"}}}, "atoms_in_the_cell": {"Hf": 25, "La": 9, "N": 21, "O": 42, "Zr": 5}, "density_g_per_cm3": 8.373, "youngs_modulus_gpa": 132.697, "mean_coordination": 6.128, "mean_bond_length_angstrom": 2.251, "formation_energy_ev_per_atom": -3.029, "static_dielectric_constant": 24.016, "refractive_index": 2.339, "tauc_gap_ev": 3.585, "bulk_modulus_gpa": 123.201, "shear_modulus_gpa": 50.246, "electronic_dielectric_constant": 5.184, "hse06_gap_between_levels_at_gamma_ev": 3.56, "failures": [], "structure_from_the_learned_potential": {"cubic_cell_side_angstrom": 11.229, "positions_angstrom": {"Hf": [[9.86, 4.509, 8.303], [0.827, 9.455, 1.985], [9.878, 10.82, 3.97], [11.057, 1.888, 5.943], [11.106, 4.152, 3.141], [3.829, 10.267, 1.414], [5.079, 8.313, 10.065], [5.412, 11.168, 8.706], [10.128, 10.089, 6.96], [1.998, 1.317, 3.43], [8.872, 4.889, 5.342], [2.572, 6.833, 1.216], [2.976, 2.116, 9.026], [5.843, 5.162, 5.036], [2.135, 10.302, 9.504], [2.192, 10.528, 6.361], [1.923, 3.923, 0.661], [7.828, 6.703, 10.969], [3.216, 4.484, 3.415], [5.657, 5.721, 1.737], [10.087, 9.501, 10.12], [0.345, 0.812, 0.572], [8.005, 2.204, 7.059], [10.834, 6.51, 11.208], [7.32, 2.631, 3.527]], "La": [[9.066, 3.371, 0.165], [5.309, 4.996, 9.019], [4.644, 1.977, 5.998], [7.457, 7.768, 7.248], [1.052, 7.121, 4.545], [6.706, 10.591, 4.813], [8.871, 7.611, 3.023], [7.493, 10.901, 0.903], [4.999, 2.568, 0.793]], "N": [[10.609, 3.214, 9.697], [2.043, 0.015, 1.863], [3.378, 0.239, 7.948], [5.869, 4.156, 3.043], [9.828, 0.397, 10.656], [1.304, 2.35, 7.292], [1.594, 5.426, 2.51], [9.629, 0.871, 7.306], [0.254, 2.198, 3.948], [7.056, 3.606, 5.609], [9.29, 8.128, 0.238], [9.786, 3.456, 6.476], [3.264, 3.411, 10.576], [2.372, 8.936, 7.885], [1.513, 1.05, 10.088], [0.279, 10.953, 5.537], [6.428, 0.772, 7.132], [2.954, 2.777, 2.425], [3.624, 9.715, 10.716], [2.691, 8.562, 2.492], [6.681, 7.087, 9.464]], "O": [[3.976, 4.187, 5.296], [7.117, 7.068, 1.664], [0.612, 7.588, 1.315], [1.53, 5.756, 10.976], [3.715, 3.636, 7.774], [0.231, 2.794, 1.232], [5.498, 8.531, 5.543], [5.86, 1.352, 4.097], [1.445, 4.479, 4.811], [0.67, 9.91, 11.184], [9.057, 3.781, 3.504], [0.202, 10.353, 8.557], [10.892, 8.871, 3.557], [3.955, 6.916, 9.0], [0.541, 5.294, 7.858], [5.464, 6.136, 6.849], [5.253, 9.121, 8.101], [8.992, 9.187, 8.433], [4.53, 6.378, 3.607], [6.381, 10.067, 10.248], [4.572, 7.304, 0.628], [7.533, 1.998, 1.557], [7.48, 6.366, 4.703], [8.882, 5.954, 7.116], [0.038, 7.764, 9.62], [8.584, 1.07, 4.472], [4.978, 1.63, 9.685], [9.272, 5.586, 10.094], [5.226, 0.393, 1.142], [3.75, 5.054, 1.359], [10.347, 5.875, 4.244], [6.602, 4.868, 0.131], [11.131, 8.127, 6.492], [8.817, 9.594, 5.493], [2.439, 6.466, 6.55], [7.946, 3.397, 8.631], [10.623, 11.053, 2.138], [3.095, 0.51, 4.951], [2.897, 8.878, 5.328], [8.242, 9.922, 2.964], [10.147, 5.184, 1.399], [5.293, 9.669, 2.867]], "Zr": [[0.993, 7.388, 7.911], [10.882, 1.379, 8.97], [4.019, 7.825, 7.075], [2.041, 4.32, 6.75], [4.279, 8.369, 3.891]]}}, "structure_relaxed_by_dft": {"cubic_cell_side_angstrom": 11.226, "positions_angstrom": {"Hf": [[9.877, 4.532, 8.291], [0.806, 9.457, 1.951], [9.893, 10.828, 3.96], [11.041, 1.909, 5.928], [11.091, 4.143, 3.102], [3.82, 10.251, 1.449], [5.069, 8.314, 10.077], [5.421, 11.162, 8.683], [10.115, 10.097, 6.957], [1.994, 1.299, 3.444], [8.87, 4.908, 5.323], [2.586, 6.84, 1.187], [3.013, 2.104, 9.041], [5.822, 5.157, 5.045], [2.105, 10.283, 9.548], [2.154, 10.506, 6.394], [1.958, 3.931, 0.619], [7.839, 6.686, 10.976], [3.208, 4.474, 3.407], [5.658, 5.707, 1.739], [10.068, 9.509, 10.117], [0.326, 0.863, 0.591], [8.002, 2.22, 7.063], [10.848, 6.507, 11.192], [7.323, 2.625, 3.548]], "La": [[9.008, 3.375, 0.134], [5.275, 4.972, 9.07], [4.635, 1.967, 5.963], [7.451, 7.746, 7.24], [1.063, 7.131, 4.534], [6.721, 10.575, 4.819], [8.877, 7.61, 3.025], [7.5, 10.905, 0.92], [5.025, 2.55, 0.841]], "N": [[10.61, 3.23, 9.7], [2.024, 0.003, 1.864], [3.404, 0.226, 7.951], [5.841, 4.133, 3.059], [9.811, 0.438, 10.658], [1.314, 2.353, 7.265], [1.583, 5.423, 2.46], [9.636, 0.883, 7.307], [0.244, 2.196, 3.917], [7.05, 3.595, 5.597], [9.291, 8.149, 0.252], [9.767, 3.466, 6.473], [3.349, 3.464, 10.547], [2.389, 8.935, 7.921], [1.522, 1.077, 10.11], [0.258, 10.966, 5.502], [6.423, 0.78, 7.103], [2.954, 2.753, 2.419], [3.533, 9.603, 10.793], [2.674, 8.544, 2.518], [6.671, 7.076, 9.486]], "O": [[3.95, 4.176, 5.307], [7.128, 7.045, 1.675], [0.653, 7.609, 1.248], [1.528, 5.747, 10.936], [3.73, 3.619, 7.78], [0.228, 2.842, 1.239], [5.511, 8.529, 5.554], [5.865, 1.323, 4.064], [1.445, 4.478, 4.783], [0.632, 9.955, 11.158], [9.058, 3.777, 3.5], [0.222, 10.392, 8.526], [10.893, 8.866, 3.535], [3.948, 6.914, 9.011], [0.56, 5.28, 7.863], [5.458, 6.128, 6.858], [5.268, 9.111, 8.115], [8.988, 9.195, 8.418], [4.514, 6.358, 3.62], [6.344, 10.046, 10.277], [4.608, 7.279, 0.649], [7.527, 2.009, 1.551], [7.467, 6.364, 4.72], [8.916, 5.973, 7.092], [0.041, 7.803, 9.619], [8.598, 1.081, 4.484], [4.986, 1.591, 9.725], [9.286, 5.619, 10.049], [5.221, 0.365, 1.137], [3.747, 5.04, 1.349], [10.339, 5.888, 4.223], [6.632, 4.834, 0.149], [11.187, 8.164, 6.506], [8.818, 9.573, 5.489], [2.444, 6.467, 6.54], [7.935, 3.418, 8.641], [10.608, 11.049, 2.119], [3.07, 0.484, 4.971], [2.908, 8.887, 5.358], [8.236, 9.927, 2.967], [10.095, 5.216, 1.373], [5.291, 9.66, 2.89]], "Zr": [[1.012, 7.368, 7.929], [10.877, 1.395, 8.98], [4.031, 7.82, 7.078], [2.069, 4.314, 6.727], [4.278, 8.359, 3.904]]}}, "run_times": ["melt and quench on the learned potential PET-MAD-S 1.6 (with VASP's single points, to correct its pressure), 6 runs (96 to 104 atoms): 5,338 to 5,751 s each on 4 vCPUs (AMD EPYC).", "r²SCAN+rVV10 relaxation in VASP, 6 runs (96 to 104 atoms): 574 to 2,269 s each on 16 vCPUs (AMD EPYC, Intel Xeon).", "r²SCAN response to a field in VASP, 4 runs (96 to 104 atoms): 2,860 to 5,874 s each on 16 vCPUs (AMD EPYC).", "r²SCAN+rVV10 force constants in VASP, 4 runs (96 to 104 atoms): 725 to 1,148 s each on 16 vCPUs (AMD EPYC, Intel Xeon).", "r²SCAN+rVV10 elastic constants in VASP, 6 runs (96 to 104 atoms): 2,199 to 5,949 s each on 16 vCPUs (AMD EPYC, Intel Xeon).", "HSE06 levels in VASP, 4 runs (96 to 104 atoms): 369 to 770 s each on 16 vCPUs (AMD EPYC).", "r²SCAN optical spectrum in VASP, 4 runs (96 to 104 atoms): 1,157 to 1,873 s each on 16 vCPUs (AMD EPYC)."]}